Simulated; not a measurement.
{"formula": "HfS3", "space_group": "P2_1/m", "property": "shifts of the vibrations at Γ with pressure", "method": {"name": "harmonic modes at Γ, from force constants by displacements in r²SCAN+rVV10, in cells with 2% less and more volume, with the shape and atoms relaxed", "program": "The DFT code, with our own scripts for the modes and their slopes", "known_error": "In our tests on 14 insulators without moments, half of 62 measured slopes, all under 10 cm⁻¹ per GPa, were met within 0.4, and nine in ten within 1.1."}, "notes": ["A Grüneisen parameter is −d ln ν/d ln V, and a slope is that times the frequency over the bulk modulus, both at zero pressure and 0 K.", "In our tests, two codes' Grüneisen parameters differed by up to 0.15 for lines above 170 cm⁻¹, and mostly by up to 0.4 for those from 90 to 150, and none under 90 was compared. For a line near 90 cm⁻¹ that pressure softens fast, they were −5.9 and −4.4.", "Polar modes are taken at their transverse frequencies.", "The cell's angles change too, so the axes' changes needn't add up to the volume's.", "The values leave out spin–orbit coupling.", "The remaining notes are on the crystal's structure and ground state.", "The gap in r²SCAN+rVV10 is typically 20 to 30% too narrow, by our tests."], "structure": {"cell": {"a": 5.104, "b": 3.596, "c": 8.987, "beta": 97.43}, "sites": [["Hf", "2e", 0.2149, 0.25, 0.3453], ["S", "2e", 0.0302, 0.25, 0.8277], ["S", "2e", 0.6233, 0.25, 0.8301], ["S", "2e", 0.7377, 0.25, 0.4466]], "relaxed_in": "r²SCAN+rVV10", "starting_structure": "a calculated one from the Materials Project"}, "values": {"highest_mode_slope_cm-1_per_GPa": -0.3, "highest_mode_gruneisen_parameter": -0.02, "least_gruneisen_parameter_of_modes_from_50_cm-1": -0.05, "modes": [{"frequency_cm-1": 73, "symmetry": "Ag", "allowed_in": "Raman", "gruneisen_parameter": 1.6, "slope_cm-1_per_GPa": 2.9, "kinetic_energy_and_motion": "Hf 66%, S 34%"}, {"frequency_cm-1": 109, "symmetry": "Ag", "allowed_in": "Raman", "gruneisen_parameter": 1.2, "slope_cm-1_per_GPa": 3.3, "kinetic_energy_and_motion": "S 78%, Hf 22%"}, {"frequency_cm-1": 126, "symmetry": "Ag", "allowed_in": "Raman", "gruneisen_parameter": 1.4, "slope_cm-1_per_GPa": 4.5, "kinetic_energy_and_motion": "Hf 74%, S 26%"}, {"frequency_cm-1": 242, "symmetry": "Bg", "allowed_in": "Raman", "gruneisen_parameter": 0.23, "slope_cm-1_per_GPa": 1.4, "kinetic_energy_and_motion": "S 100%"}, {"frequency_cm-1": 258, "symmetry": "Ag", "allowed_in": "Raman", "gruneisen_parameter": 0.47, "slope_cm-1_per_GPa": 3.0, "kinetic_energy_and_motion": "S 86%; stretches Hf–S"}, {"frequency_cm-1": 266, "symmetry": "Ag", "allowed_in": "Raman", "gruneisen_parameter": 0.8, "slope_cm-1_per_GPa": 5.4, "kinetic_energy_and_motion": "S 81%, Hf 19%; shifts S₂ groups"}, {"frequency_cm-1": 322, "symmetry": "Ag", "allowed_in": "Raman", "gruneisen_parameter": 0.4, "slope_cm-1_per_GPa": 3.2, "kinetic_energy_and_motion": "S 96%; stretches Hf–S"}, {"frequency_cm-1": 333, "symmetry": "Ag", "allowed_in": "Raman", "gruneisen_parameter": 0.98, "slope_cm-1_per_GPa": 8.2, "kinetic_energy_and_motion": "S 98%; stretches Hf–S"}, {"frequency_cm-1": 528, "symmetry": "Bu", "allowed_in": "infrared", "gruneisen_parameter": -0.05, "slope_cm-1_per_GPa": -0.7, "kinetic_energy_and_motion": "S 100%; stretches S–S"}, {"frequency_cm-1": 531, "symmetry": "Ag", "allowed_in": "Raman", "gruneisen_parameter": -0.02, "slope_cm-1_per_GPa": -0.3, "kinetic_energy_and_motion": "S 99%; stretches S–S"}], "other_modes_as_cm-1_and_gruneisen_parameter": [[81, 1.0], [101, 0.9], [118, 1.4], [126, 1.4], [210, 0.72], [215, 0.97], [231, 0.29], [235, 1.2], [259, 0.24], [264, 0.86], [342, 0.31]], "bulk_modulus_GPa": 40, "percent_change_of_axes_for_1_percent_of_volume": {"a": 0.24, "b": 0.13, "c": 0.63}}, "ground_state": {"method": "r²SCAN+rVV10", "program": "dft", "energy_above_hull_meV_per_atom": 0, "magnetic_order": "none"}, "notes_on_the_results": {"notes": ["A separate calculation of its harmonic spectrum, by frozen waves, found no imaginary mode at its own wavevectors."]}, "run_times": {"this_property": ["r²SCAN+rVV10 relaxation in a fixed cell, 9 runs (8 atoms, 252 k-points): from 7 s (1 step) to 34 s (5 steps) on 16 vCPUs, summing to 3.4 min.", "r²SCAN+rVV10 finite-difference Γ-point phonons with their ground state, 3 runs (8 atoms, 96 k-points): 94 s to 2.9 min each on 16 vCPUs, summing to 7.2 min.", "Together these used 2.8 vCPU-hours."]}}